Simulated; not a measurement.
{"formula": "Sb3NS3", "space_group": "P6_3/m", "property": "refractive index and optical absorption", "method": {"name": "r²SCAN+rVV10 by independent particles, moved to HSE06's gap, without excitons, local fields, phonons or spin–orbit coupling", "program": "dft", "known_error": "In our tests on 54 crystals with direct gaps over 1.2 eV, it missed the refractive index measured below the gap by 3% on average, while Abbe numbers were about a quarter too high, and absorption near the edge was often only half the measured."}, "notes": ["If p, d or f levels of Sb form a band edge, spin–orbit coupling mixes them, which can shrink the spread between polarisations.", "The onsets share the error of HSE06's gap. In our tests on 150 semiconductors to which it gave 1 to 4 eV, HSE06 missed the measured gap by 0.3 eV on average, and was up to about 1 eV too narrow in ionic ones.", "Coordinates of k are in the reciprocal axes of the conventional cell.", "The remaining notes are on the crystal's structure and ground state.", "Without spin–orbit coupling, a narrow gap in r²SCAN+rVV10 of a compound of Sb, Te, Hg or Tl can be too wide as well as too narrow."], "values": {"refractive_index_at_long_wavelengths": 3.8, "electronic_permittivity": 15.9, "refractive_index_at_589_nm": 2.89, "refractive_index_at_589_nm_by_polarisation": {"across c": 3.16, "along c": 2.35}, "birefringence_at_long_wavelengths": 2.539, "birefringence_at_589_nm": 0.809, "abbe_number": null, "onset_of_direct_absorption_at_1_per_μm_eV": 1.32, "onset_above_band_gap_eV": 0.04, "onset_of_direct_absorption_at_10_per_μm_eV": 1.32, "direct_absorption_at_589_nm_per_μm": 31, "efficiency_of_an_ideal_solar_cell_0.5_μm_thick_by_direct_absorption_percent": 31.9}, "structure": {"cell": {"a": 8.524, "c": 5.542}, "sites": [["Sb", "6h", 0.1032, 0.4194, 0.25], ["N", "2c", "1/3", "2/3", 0.25], ["S", "6h", 0.3928, 0.334, 0.25]], "relaxed_in": "r²SCAN+rVV10", "starting_structure": "a calculated one from the Alexandria database"}, "ground_state": {"method": "r²SCAN+rVV10", "program": "dft", "energy_above_hull_meV_per_atom": 103, "magnetic_order": "none"}, "notes_on_the_results": {"notes": ["Every transition is moved up by 0.32 eV, which makes the least direct gap 1.32 eV, as in HSE06. The band gap in HSE06 is 1.27 eV, and without phonons nothing is absorbed between the two.", "The transition across r²SCAN+rVV10's least direct gap, at a point near k = (0.44, 0.09, 0.44), is allowed: its Kane energy 2|p|²/m is 4.04 eV, as a mean over polarisations (0.01 across c and 12 along c).", "Some polarisation reaches 1 per μm at 1.32 eV, and at 1.40 eV all of them do, a spread of 0.09 eV. By axis, it is first reached at 1.40 eV across c and 1.32 eV along c.", "Up to 8 eV, the mean ε₂, smoothed by 0.1 eV, has peaks of 28 at 1.5 eV and 14 at 4.3 eV.", "Light of 589 nm lies above the direct gap, so the index there is the real part of a complex one, which we haven't tested and which can change fast with the wavelength. The mean index doesn't rise from 656 nm to 486, where it is 3.17 and 2.95, so it has no Abbe number.", "The mean indices, the absorption, its onsets and the efficiency are from n and k averaged over the three principal polarisations, whose permittivities are the eigenvalues of the complex tensor. The electronic permittivity is the mean of those eigenvalues in the static limit, and so needn't be the mean index squared. At 589 nm the three polarisations have indices of 2.35, 3.16 and 3.16, and coefficients 4πk/λ of 87, 3.9 and 3.9 per μm. Where the polarisations differ much, a real film or powder can be far from their mean, depending on its grains' size and orientation. Strong transitions at lower photon energies push at least one polarisation's ε₁ near or below zero there. Local fields and those transitions' lifetimes would move and weaken that resonance, so the values at this wavelength are only rough.", "Sunlight (AM1.5G) offers 36.5 mA/cm² above the band gap of 1.27 eV, of which a film 500 nm thick on a mirror, with no reflection at its front, absorbs 35.5. With only the radiative loss of a perfect absorber with that gap, a film's efficiency would be 31.9%."]}, "run_times": {"this_property": ["HSE06 single point with band energies (14 atoms, 80 k-points, bands at 7 k-points): 52 s on 16 vCPUs (AMD EPYC).", "r²SCAN+rVV10 single point with independent-particle optics (14 atoms, 80 k-points, 132 bands, k·p interpolation between the k-points): 42 s on 4 vCPUs (AMD EPYC).", "r²SCAN+rVV10 single point with independent-particle optics (14 atoms, 80 k-points, 1 k-point for the optics, 22 empty bands): 22 s on 4 vCPUs (AMD EPYC).", "Together these used 18 vCPU-minutes."]}}